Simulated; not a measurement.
{"formula": "Ba2MgAg3As4", "space_group": "P-4m2", "property": "relaxed structure and formation energy", "method": {"name": "r²SCAN", "program": "dft", "known_error": "On compounds other than oxides and halides in our tests, it missed measured formation enthalpies by 0.06 eV per atom and volumes by 1.6% on average. Its competing phases and elements may have used any of our builds. Put on one zero, their energies agreed within 0.13 meV per atom in nine of ten, but about one magnetic run in fifty ended in another state."}, "notes": ["A learned potential took the relaxation's first steps, and DFT finished it. No distortion of lower symmetry was looked for, except any that an order of spins or orbitals brings, so the crystal may be unstable against one.", "The hull is built from a list of measured and predicted phases of these elements, in the same method. Most of those were relaxed by a learned potential and then loosely by DFT, which in a few left the potential's cell as it was.", "In our tests the cohesive energies of 22 transition metals missed by 0.4 eV per atom on average, and a compound carries its elements' errors in proportion.", "The states at the Fermi level are averaged over about 0.1 eV.", "A label such as Ag1 counts that element's sites, in the structure's order.", "Our list of phases has no other structure of this formula, so none was compared."], "values": {"formation_energy_eV_per_atom": -0.694, "energy_above_hull_meV_per_atom": 41, "cohesive_energy_eV_per_atom": 3.28, "band_gap_eV": 0.0, "states_at_fermi_level_per_eV_per_atom": 0.16, "unenhanced_sommerfeld_coefficient_mJ_per_K2_per_mol_of_atoms": 0.39, "density_g_per_cm3": 6.46, "volume_Å3_per_atom": 23.71, "magnetic_order": "none", "dimensions_of_bonding": 3, "is_polar": false, "nearest_neighbours_Å": {"Ag–As": 2.67, "Mg–As": 2.76, "Ba–Ag": 3.52}, "neighbours": {"Ba": "6 Ag (4 at 3.52 and 2 at 3.69 Å), 8 As (4 at 3.52 and 4 at 3.55 Å) and 2 Mg at 3.69 Å", "Mg": "4 As at 2.76 Å, 4 Ag at 3.27 Å and 4 Ba at 3.69 Å [MgAs₄ tetrahedron, angles 107 to 114°]", "Ag1": "4 As at 2.76 Å, 4 Mg at 3.27 Å and 4 Ba at 3.69 Å [AgAs₄ tetrahedron, angles 107 to 114°]", "Ag2": "5 As (1 at 2.67 and 4 at 2.69 Å) and 4 Ba at 3.52 Å [distorted AgAs₅ square pyramid]", "As1 and As2": "4 Ag at 2.69 Å and 4 Ba at 3.52 Å", "As3": "3 Ag (1 at 2.67 and 2 at 2.76 Å), 2 Mg at 2.76 Å and 4 Ba at 3.55 Å"}, "lowest_mixture_of_other_formulas": [{"formula": "BaAs3", "space_group": "C2/m", "share_of_atoms": 0.3, "formation_energy_eV_per_atom": -0.78, "structure_is_from": "the Materials Project"}, {"formula": "BaMg2As2", "space_group": "P-3m1", "share_of_atoms": 0.25, "formation_energy_eV_per_atom": -1.154, "structure_is_from": "the Materials Project"}, {"formula": "BaAgAs", "space_group": "P6_3/mmc", "share_of_atoms": 0.225, "formation_energy_eV_per_atom": -0.946, "structure_is_from": "the Materials Project"}, {"formula": "Ag", "share_of_atoms": 0.225}], "energy_above_that_mixture_meV_per_atom": 41}, "structure": {"cell": {"a": 4.628, "c": 11.069}, "sites": [["Ba", "2g", 0, 0.5, 0.2602], ["Mg", "1a", 0, 0, 0], ["Ag", "1b", 0.5, 0.5, 0], ["Ag", "2g", 0, 0.5, 0.6232], ["As", "1c", 0.5, 0.5, 0.5], ["As", "1d", 0, 0, 0.5], ["As", "2g", 0, 0.5, 0.8641]], "relaxed_in": "r²SCAN", "before_relaxation": {"source": "a calculated one from the Alexandria database", "space_group": "P-4m2", "cell": {"a": 4.65, "c": 11.226}, "sites": [["Ba", "2g", 0, 0.5, 0.2592], ["Mg", "1a", 0, 0, 0], ["Ag", "1b", 0.5, 0.5, 0], ["Ag", "2g", 0, 0.5, 0.6249], ["As", "1c", 0.5, 0.5, 0.5], ["As", "1d", 0, 0, 0.5], ["As", "2g", 0, 0.5, 0.8636]]}}, "notes_on_the_results": {"notes": ["Through its 8 As, Ba shares faces with 4 Ba and 5 Ag, edges with 4 Ba, 2 Mg and 2 Ag, and corners with 4 Ba, 4 Mg and 8 Ag. Through its 4 As, Mg shares edges with 4 Ba and 4 Ag, and corners with 8 Ba, 4 Mg (Mg–As–Mg 114°) and 4 Ag. Through its 4 As, Ag1 shares edges with 4 Ba and 4 Mg, and corners with 8 Ba and 8 Ag (Ag–As–Ag 114 to 123°). Through its 5 As, Ag2 shares faces with 5 Ba, edges with 4 Ag, and corners with 4 Ba, 2 Mg and 6 Ag (Ag–As–Ag 119 to 123°).", "The formation energy is relative to bcc Ba, hcp Mg, fcc Ag and black As (not its usual form).", "No lower state came from starting with parallel spins."]}, "run_times": {"relaxation_and_ground_state": ["The learned potential PET-MAD, first guess at the structure, which DFT may not use (10 atoms): 16 s on 4 vCPUs (AMD EPYC).", "r²SCAN single point, 5 runs (10 atoms): from 15 s (36 k-points, spin-polarised) to 40 s (384 k-points) on 4 vCPUs (AMD EPYC), summing to 1.9 min.", "r²SCAN relaxation (10 atoms, 192 k-points, 5 steps): 14 s on 16 vCPUs (AMD EPYC).", "r²SCAN single point with band energies (10 atoms, 196 k-points, bands at 93 k-points): 13 s on 16 vCPUs (AMD EPYC).", "Together these used 16 vCPU-minutes."]}}